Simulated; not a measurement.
{"formula": "CuGeO3", "space_group": "P2_1/c", "property": "electric field gradients and quadrupole couplings", "method": {"name": "r²SCAN", "program": "dft", "known_error": "In our tests on 74 crystals, none a known magnet or with a U, 83 quadrupole couplings lay typically 10% from the measured ones, but small ones can be far off, and in four salts with nearly degenerate d orbitals Fe's Mössbauer splittings were mostly 1.6 to 3 times too large."}, "notes": ["The gradients are for atoms at rest. Vzz is the tensor's principal value of largest size. A coupling is the size of eQVzz/h, for the isotope's tabulated quadrupole moment Q (Stone, IAEA, INDC(NDS)-0833, 2021). A site's number counts its element's sites in the structure's order.", "The gradients are those of the magnetic state, whose order, uneven filling of the orbitals or slight distortion can give a site a gradient or an asymmetry that the structure's symmetry forbids. Where it makes a site's atoms differ, the largest is given. An NQR line leaves out the hyperfine field of that order, which would split it.", "The remaining notes are on the crystal's structure and ground state.", "A real form can lie above another if it is made at high pressure or temperature. DFT can also misrank two forms, as r²SCAN puts rutile above anatase, and hcp Co above bcc.", "r²SCAN can choose the wrong magnetic order, or give one to a crystal that really has none."], "caution": "The crystal's structure or ground state is in some doubt; see the notes after the results.", "values": {"sites": {"Cu1": {"Vzz_1e21_V_per_m2": -9.38, "asymmetry": 0.22, "Vzz_axis": "at 83° to its shortest bond (to O)", "isotope": "63Cu", "quadrupole_coupling_size_MHz": 49.9, "highest_NQR_line_MHz": 25.1}, "Cu2": {"Vzz_1e21_V_per_m2": -11.0, "asymmetry": 0.15, "Vzz_axis": "at 89° to its shortest bond (to O)", "isotope": "63Cu", "quadrupole_coupling_size_MHz": 58.8, "highest_NQR_line_MHz": 29.5}, "Ge": {"Vzz_1e21_V_per_m2": 3.48, "asymmetry": 0.26, "isotope": "73Ge", "quadrupole_coupling_size_MHz": 16.5, "highest_NQR_line_MHz": 2.73}, "O1": {"Vzz_1e21_V_per_m2": -11.2, "asymmetry": 0.37, "isotope": "17O", "quadrupole_coupling_size_MHz": 6.91, "highest_NQR_line_MHz": 2.02}, "O2": {"Vzz_1e21_V_per_m2": -11.6, "asymmetry": 0.55, "isotope": "17O", "quadrupole_coupling_size_MHz": 7.2, "highest_NQR_line_MHz": 2.05}, "O3": {"Vzz_1e21_V_per_m2": -10.7, "asymmetry": 0.51, "isotope": "17O", "quadrupole_coupling_size_MHz": 6.63, "highest_NQR_line_MHz": 1.9}}}, "structure": {"cell": {"a": 4.854, "b": 6.745, "c": 6.254, "beta": 93.64}, "sites": [["Cu", "2a", 0, 0, 0], ["Cu", "2c", 0, 0, 0.5], ["Ge", "4e", 0.4966, 0.2026, 0.2534], ["O", "4e", 0.1517, 0.1133, 0.2541], ["O", "4e", 0.3286, 0.697, 0.5004], ["O", "4e", 0.3421, 0.0449, 0.6837]], "relaxed_in": "r²SCAN", "starting_structure": "a calculated one from the Materials Project"}, "ground_state": {"method": "r²SCAN", "program": "dft", "energy_above_hull_meV_per_atom": 80, "magnetic_order": "antiferromagnetic", "kind_of_order_is_decided_in_this_method": false}, "notes_on_the_results": {"notes": ["By Löwdin's projections, Cu1's d orbitals hold 9.28 electrons, and dxy + dx²−y² − (dxz + dyz)/2 − dz² is −0.59, with z along the axis of Vzz; Cu2's d orbitals hold 9.28 electrons, and dxy + dx²−y² − (dxz + dyz)/2 − dz² is −0.62, with z along the axis of Vzz. These counts move charge from anions to cations, so they compare only between sites with like neighbours, and to about 0.03 electron. A positive imbalance makes Vzz more positive, but uneven p orbitals, which aren't counted, often outweigh it.", "The remaining notes are on the crystal's structure and ground state.", "Another structure of this formula, a measured one (COD 1539510) in space group Pmma, lies 44 meV per atom below the crystal.", "The magnetic order is undecided, since the lowest states are too close to rank with confidence.", "Without a U, the gap in r²SCAN of a compound with moments on an open d shell can be several times too narrow."]}, "run_times": {"this_property": ["r²SCAN single point with electric field gradients (40 atoms, 96 k-points, spin-polarised): 30 s on 16 vCPUs (AMD EPYC).", "r²SCAN single point (40 atoms, 96 k-points, spin-polarised): 43 s on 16 vCPUs (AMD EPYC).", "Together these used 19 vCPU-minutes."]}}